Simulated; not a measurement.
{"material": "amorphous SiO₂/largely crystalline HfO₂ with an oxide layer of 75% Pb and 25% Th", "family": "dipole layers between amorphous silica and largely crystalline hafnia", "design": {"dopant": "Pb", "codopant": "Th", "share": 25}, "added_cations_1e14_per_cm2": {"Pb": 5.44, "Th": 1.81}, "method": "Learned potentials made this structure. NEP89 quenched the two films, and PET-MAD relaxed them, and then, with every mass set to 25 u, melted the middle of the stack at 5000 K, held it at 3200 K for 4.5 ps, cooled it to 1400 K in 9 ps and then to 100 K, and relaxed it. r²SCAN at 500 eV (PAW, Γ point, dipole correction) then relaxed it for up to 12 steps, towards 0.12 eV/Å. Atoms tagged 0 stayed where the potentials put them, and those tagged 2 moved as one body. The undoped stacks' and crystalline oxides' values were calculated beforehand in the DFT code, with the same PAW files. A threshold shift is the vacuum step of a blank, which is the same stack with a layer of HfO₂, less this stack's.", "check_against_measurements": "This method missed its check: for six elements, differences between mean shifts were 0.32 V off, where 0.25 was allowed and predicting no change gives 0.44. That supports a large change's direction, and not its size. The other quantities are unchecked. No measured shift was compared for Pb. No measured shift was compared for Th.", "limits": "There is no silicon channel, gate metal or fixed charge, and the layer was put at the interface by hand. The potentials have no explicit long-range electrostatics. PET-MAD's energies favour large dipoles more than r²SCAN's do, so it probably exaggerates differences between layers. The slab's free faces can set its gap. The melt's height is fixed by an assumed volume for each oxide, which the added thickness mostly repeats.", "note": "This is one small glass. Its step scatters from glass to glass by 0.6 to 1.2 V, depending on the layer, so only the mean of many is a prediction. A state's shares are as the DFT code divides it among the atoms, and another division would give other shares.", "zero_of_the_shifts": "The blank only adds HfO₂ to HfO₂, which should shift nothing, yet its vacuum step lies 0.26 ± 0.05 V from that of the stack with no layer, for an unknown cause. So the zero of these shifts is unsure by about that much, and those from the blank were mostly more negative than the measured ones.", "threshold_shift_of_all_cells_V": {"mean": -0.705, "standard_error": 0.078, "cells": 128, "mean_from_the_stack_with_no_layer": -0.44}, "r2SCAN": {"vacuum_step_hafnia_less_silica_eV": -0.478, "slab_gap_eV": 2.976, "highest_filled_state_shares": {"Si": 0.03, "O": 0.77, "Hf": 0.01, "Pb": 0.18, "Th": 0.01}, "lowest_empty_state_shares": {"Si": 0.01, "O": 0.38, "Hf": 0.03, "Pb": 0.57, "Th": 0.01}, "threshold_shift_V": -0.918, "largest_force_left_eV_per_angstrom": 0.891, "dopants": {"Pb": {"effective_coordination_number": 3.79, "oxygen_bond_angstrom": 2.355, "share_of_its_oxygens_on_Si": 0.28, "share_of_its_oxygens_on_Hf": 0.72}, "Th": {"effective_coordination_number": 6.25, "oxygen_bond_angstrom": 2.314, "share_of_its_oxygens_on_Si": 0.15, "share_of_its_oxygens_on_Hf": 0.85}}, "Si_O_Si_bridges": 45, "oxygens_on_one_Si": 6, "O_O_bonds": 0}, "structure_from_the_learned_potentials": {"cell_angstrom": [10.5, 10.5, 30.0], "elements": "Si O O Si O O O O O O O O O O Si O O O O Si O Si O Si O O O Si O O Si O Si Si O O O O O Si O O Si Si Si Si Si O O O O O O Si Si O O O Si Si Si Si O O O O O O Si Si O O O O Hf O O Hf Hf O O Hf O O O O O Hf Hf O O Hf Hf O O Hf O O O O O Hf O O O Hf Hf Hf O O Hf O O O Hf O O O O O O O O Hf O Hf Hf Hf Hf O O O O O O O O Hf Hf Hf Hf O O O O Pb Th O Pb O O O O Pb Th Pb Pb Pb O O O O", "tags": "100111110011010010000000101011011001100100010100000110010011110011111001221221222221111112221121211121212221121212221122112211212111221212221111111111111111111111", "positions_angstrom": [[5.308, 5.207, 10.078], [6.033, 1.217, 6.495], [3.886, 8.082, 8.811], [1.971, 3.966, 13.539], [9.502, 0.81, 12.643], [0.553, 6.785, 12.01], [10.316, 0.616, 9.901], [6.752, 4.787, 10.619], [4.447, 2.524, 8.222], [1.002, 2.716, 5.458], [3.05, 3.051, 12.723], [5.426, 3.14, 17.141], [8.086, 0.843, 8.181], [1.382, 7.916, 9.863], [3.244, 1.565, 8.751], [6.092, 9.52, 8.027], [0.856, 4.252, 12.378], [9.304, 9.105, 8.23], [6.905, 5.936, 6.224], [1.547, 9.244, 6.062], [5.449, 5.414, 8.474], [9.769, 4.477, 8.691], [0.288, 3.91, 7.591], [2.596, 6.413, 6.185], [6.899, 0.674, 13.342], [10.462, 9.365, 5.783], [7.77, 2.641, 11.791], [6.982, 0.121, 7.197], [2.624, 5.234, 14.231], [4.293, 4.056, 10.579], [2.14, 1.703, 6.073], [8.99, 5.024, 11.799], [4.61, 7.976, 11.544], [4.805, 9.402, 8.998], [7.857, 9.764, 6.129], [8.828, 3.484, 9.577], [2.932, 8.167, 11.932], [8.753, 5.523, 8.001], [1.642, 5.239, 5.587], [3.829, 2.726, 11.373], [5.622, 3.816, 6.322], [9.032, 7.354, 6.166], [8.516, 5.862, 6.437], [8.15, 1.685, 13.023], [4.952, 2.414, 6.671], [9.89, 10.408, 11.351], [9.152, 8.893, 6.595], [4.192, 6.049, 6.166], [2.104, 0.169, 5.521], [2.278, 7.878, 5.48], [9.487, 4.816, 5.576], [2.918, 1.91, 10.288], [0.534, 9.386, 11.894], [5.515, 5.344, 6.838], [2.284, 7.912, 8.562], [5.125, 9.225, 10.6], [2.138, 6.531, 7.74], [2.01, 1.713, 7.709], [9.014, 10.398, 9.153], [1.36, 8.057, 11.447], [0.058, 5.318, 11.489], [8.079, 3.975, 10.948], [3.814, 0.082, 8.589], [1.738, 9.137, 7.666], [0.213, 5.177, 9.868], [8.51, 9.818, 10.635], [4.829, 6.571, 10.794], [5.023, 1.764, 11.92], [5.301, 1.146, 13.407], [0.465, 4.179, 6.001], [3.65, 2.209, 5.724], [5.348, 2.158, 14.679], [7.361, 10.138, 24.475], [2.114, 3.126, 24.493], [10.356, 10.226, 19.198], [2.114, 10.131, 24.481], [4.557, 6.623, 24.542], [2.486, 8.399, 20.421], [5.986, 3.127, 23.001], [9.801, 3.13, 24.539], [7.361, 3.134, 24.469], [0.741, 10.132, 23.009], [9.803, 6.634, 24.533], [8.966, 4.701, 18.715], [6.445, 1.401, 18.851], [6.253, 10.128, 20.801], [3.547, 3.162, 20.62], [5.052, 3.171, 19.17], [7.709, 4.89, 20.394], [2.113, 6.634, 24.491], [4.557, 3.121, 24.536], [0.743, 3.133, 23.018], [2.383, 4.878, 20.389], [8.83, 3.136, 20.633], [10.126, 4.881, 22.723], [4.995, 10.174, 19.122], [2.15, 8.379, 22.529], [1.018, 10.164, 20.9], [6.494, 8.334, 18.787], [3.889, 1.394, 18.822], [7.398, 8.381, 22.524], [7.604, 8.384, 20.464], [10.124, 8.383, 22.717], [1.052, 6.623, 20.819], [2.153, 4.884, 22.536], [8.656, 8.382, 24.106], [3.405, 1.374, 24.114], [7.733, 1.383, 20.415], [9.093, 1.354, 18.859], [7.399, 4.889, 22.52], [2.452, 1.415, 20.403], [4.556, 10.124, 24.539], [8.752, 6.75, 20.299], [9.802, 10.132, 24.532], [8.652, 1.382, 24.103], [7.396, 1.382, 22.517], [5.111, 6.702, 16.966], [6.249, 6.704, 20.873], [10.125, 1.385, 22.719], [4.87, 1.375, 22.718], [3.955, 8.428, 18.901], [8.709, 0.458, 15.93], [4.875, 4.878, 22.726], [3.405, 8.373, 24.115], [6.304, 3.096, 20.84], [5.006, 6.616, 19.13], [8.653, 4.881, 24.106], [10.236, 1.859, 15.416], [5.987, 10.127, 23.007], [1.008, 3.119, 20.85], [3.816, 4.884, 18.764], [9.337, 8.883, 18.03], [2.149, 1.386, 22.529], [4.873, 8.375, 22.724], [1.225, 8.594, 18.869], [7.363, 6.633, 24.485], [1.116, 1.38, 18.863], [0.744, 6.632, 23.014], [5.992, 6.628, 23.012], [3.408, 4.875, 24.119], [10.28, 3.078, 19.113], [3.545, 6.601, 20.581], [3.549, 10.179, 20.641], [1.121, 4.712, 18.804], [9.611, 6.434, 16.555], [3.075, 1.302, 15.787], [10.379, 6.688, 18.647], [6.326, 4.934, 18.992], [3.928, 4.873, 16.28], [0.974, 0.3, 15.765], [1.348, 2.866, 14.613], [8.825, 10.014, 20.56], [8.593, 2.533, 14.329], [3.603, 8.41, 14.34], [6.766, 1.529, 16.45], [9.928, 9.042, 15.795], [8.383, 4.722, 16.481], [6.636, 8.242, 16.563], [4.158, 0.07, 13.889], [5.471, 10.231, 16.95], [5.234, 7.982, 13.017], [9.991, 3.046, 16.92]]}, "structure_after_r2SCAN": {"cell_angstrom": [10.5, 10.5, 30.0], "elements": "Si O O Si O O O O O O O O O O Si O O O O Si O Si O Si O O O Si O O Si O Si Si O O O O O Si O O Si Si Si Si Si O O O O O O Si Si O O O Si Si Si Si O O O O O O Si Si O O O O Hf O O Hf Hf O O Hf O O O O O Hf Hf O O Hf Hf O O Hf O O O O O Hf O O O Hf Hf Hf O O Hf O O O Hf O O O O O O O O Hf O Hf Hf Hf Hf O O O O O O O O Hf Hf Hf Hf O O O O Pb Th O Pb O O O O Pb Th Pb Pb Pb O O O O", "tags": "100111110011010010000000101011011001100100010100000110010011110011111001221221222221111112221121211121212221121212221122112211212111221212221111111111111111111111", "positions_angstrom": [[5.339, 5.271, 10.085], [6.033, 1.217, 6.495], [3.886, 8.082, 8.811], [2.052, 3.966, 13.476], [9.52, 0.941, 12.557], [0.62, 6.8, 11.993], [10.324, 0.627, 9.866], [6.828, 5.018, 10.615], [4.447, 2.524, 8.222], [1.002, 2.716, 5.458], [3.14, 3.105, 12.64], [5.854, 4.35, 16.658], [8.086, 0.843, 8.181], [1.37, 7.953, 9.853], [3.244, 1.565, 8.751], [6.092, 9.52, 8.027], [0.912, 4.245, 12.325], [9.304, 9.105, 8.23], [6.905, 5.936, 6.224], [1.547, 9.244, 6.062], [5.449, 5.414, 8.474], [9.769, 4.477, 8.691], [0.288, 3.91, 7.591], [2.596, 6.413, 6.185], [7.026, 1.094, 13.566], [10.462, 9.365, 5.783], [7.736, 2.802, 11.785], [6.982, 0.121, 7.197], [2.625, 5.237, 14.218], [4.453, 4.014, 10.533], [2.14, 1.703, 6.073], [9.06, 5.101, 11.768], [4.576, 8.009, 11.562], [4.805, 9.402, 8.998], [7.857, 9.764, 6.129], [8.809, 3.516, 9.577], [2.932, 8.271, 11.894], [8.753, 5.523, 8.001], [1.642, 5.239, 5.587], [3.916, 2.723, 11.326], [5.622, 3.816, 6.322], [9.032, 7.354, 6.166], [8.516, 5.862, 6.437], [8.318, 1.954, 13.01], [4.952, 2.414, 6.671], [9.892, 10.457, 11.328], [9.152, 8.893, 6.595], [4.192, 6.049, 6.166], [2.104, 0.169, 5.521], [2.278, 7.878, 5.48], [9.487, 4.816, 5.576], [2.952, 1.918, 10.284], [0.504, 9.417, 11.891], [5.515, 5.344, 6.838], [2.284, 7.912, 8.562], [5.143, 9.224, 10.589], [2.138, 6.531, 7.74], [2.01, 1.713, 7.709], [9.016, 10.402, 9.146], [1.375, 8.107, 11.44], [0.137, 5.339, 11.457], [8.095, 4.112, 10.927], [3.814, 0.082, 8.589], [1.738, 9.137, 7.666], [0.243, 5.184, 9.833], [8.512, 9.851, 10.632], [4.745, 6.581, 10.811], [5.09, 1.742, 11.891], [5.362, 1.372, 13.441], [0.465, 4.179, 6.001], [3.65, 2.209, 5.724], [5.206, 2.586, 14.504], [8.117, 11.298, 24.028], [2.869, 4.287, 24.046], [11.074, 11.328, 18.654], [2.869, 11.292, 24.033], [5.312, 7.784, 24.094], [3.175, 9.556, 19.999], [6.741, 4.287, 22.554], [10.556, 4.291, 24.092], [8.116, 4.295, 24.022], [1.496, 11.293, 22.562], [10.558, 7.794, 24.085], [9.667, 5.902, 18.319], [7.105, 2.584, 18.389], [7.032, 11.269, 20.349], [4.291, 4.279, 20.206], [5.754, 4.335, 18.763], [8.37, 6.059, 19.965], [2.869, 7.794, 24.044], [5.312, 4.282, 24.089], [1.498, 4.294, 22.571], [3.122, 6.001, 19.981], [9.541, 4.286, 20.197], [10.882, 6.042, 22.276], [5.696, 11.271, 18.8], [2.905, 9.54, 22.082], [1.754, 11.35, 20.382], [7.085, 9.452, 18.323], [4.558, 2.505, 18.366], [8.153, 9.542, 22.077], [8.441, 9.557, 19.873], [10.88, 9.543, 22.27], [1.801, 7.766, 20.394], [2.908, 6.045, 22.089], [9.411, 9.542, 23.659], [4.161, 2.535, 23.667], [8.467, 2.517, 19.959], [9.85, 2.5, 18.414], [8.155, 6.05, 22.073], [3.149, 2.561, 19.976], [5.312, 11.285, 24.092], [9.487, 7.832, 20.04], [10.558, 11.292, 24.085], [9.408, 2.542, 23.656], [8.152, 2.543, 22.07], [5.349, 7.911, 16.49], [6.976, 7.833, 20.386], [10.88, 2.546, 22.272], [5.625, 2.536, 22.27], [4.602, 9.582, 18.538], [8.761, 1.224, 16.084], [5.63, 6.038, 22.279], [4.161, 9.534, 23.668], [7.023, 4.282, 20.392], [5.668, 7.77, 18.718], [9.408, 6.042, 23.659], [10.388, 2.47, 15.659], [6.742, 11.288, 22.559], [1.74, 4.269, 20.427], [4.506, 6.012, 18.402], [9.754, 9.726, 18.144], [2.905, 2.547, 22.082], [5.629, 9.536, 22.276], [1.923, 9.682, 18.415], [8.118, 7.794, 24.038], [1.883, 2.622, 18.381], [1.499, 7.793, 22.567], [6.747, 7.788, 22.564], [4.164, 6.036, 23.672], [10.973, 4.24, 18.722], [4.266, 7.748, 20.182], [4.284, 11.34, 20.27], [1.856, 5.823, 18.371], [10.43, 7.602, 16.188], [3.38, 1.729, 16.187], [11.091, 7.786, 18.391], [7.021, 6.083, 18.469], [4.194, 5.786, 16.014], [0.905, 0.945, 16.569], [1.477, 2.804, 14.506], [9.566, 11.249, 20.169], [8.872, 2.92, 14.188], [3.763, 8.666, 14.475], [6.989, 2.56, 16.009], [10.082, 9.748, 15.616], [9.03, 5.937, 16.128], [6.897, 9.375, 16.036], [4.467, 0.184, 14.046], [5.792, 11.255, 16.638], [5.223, 8.023, 13.021], [10.422, 4.182, 16.552]]}, "run_times": ["melt and quench of 2 cells with the learned potential PET-MAD, 64 runs (162 atoms): 2,107 to 6,017 s each on 4 vCPUs (AMD EPYC, Intel Xeon).", "r²SCAN relaxation, 128 runs (162 atoms): 150 to 1,161 s each on 16 vCPUs (AMD EPYC, Intel Xeon).", "HSE06 single point, 4 runs (162 atoms): 513 to 1,019 s each on 16 vCPUs (AMD EPYC, Intel Xeon)."]}